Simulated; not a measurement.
{"formula": "Ti2VCu", "space_group": "P4/mmm", "property": "plasma frequency and Fermi velocity", "method": {"name": "r²SCAN", "program": "The DFT code and BoltzTraP2 26.3.1", "known_error": "In our tests on 28 metals, its plasma frequencies missed the measured ones by 13% in the median and were mostly too high, most of all in the magnets Fe and FeSn, at 1.7 and 2.6 times the measured."}, "notes": ["BoltzTraP2 interpolated the bands from 2640 irreducible k-points. The sums over the Fermi surface are at 300 K, without spin–orbit coupling. The plasma frequency is Drude's, unscreened. All electrons are taken to have one mean free path λ, which isn't calculated. Correlations that make electrons heavier are left out.", "These are the figures of the magnetic order that is given, and can change much with that order.", "The remaining notes are on the crystal's structure and ground state.", "A non-collinear magnetic order, of which none was calculated, may be lower.", "r²SCAN can give a metal moments that are too large, or that the real one lacks, and can choose the wrong order."], "caution": "The crystal's structure or ground state is in some doubt; see the notes after the results.", "structure": {"cell": {"a": 3.163, "c": 6.044}, "sites": [["Ti", "2g", 0, 0, 0.2573], ["V", "1c", 0.5, 0.5, 0], ["Cu", "1d", 0.5, 0.5, 0.5]], "relaxed_in": "r²SCAN", "starting_structure": "a calculated one from the Alexandria database"}, "values": {"plasma_frequency_eV": 2.46, "rms_fermi_velocity_1e5_m_per_s": 2.29, "resistivity_times_mean_free_path_1e-16_ohm_m2": 20.4, "lowest_plasma_frequency_eV": 2.38, "highest_plasma_frequency_eV": 2.5, "resistivity_times_mean_free_path_along_best_axis_1e-16_ohm_m2": 19.3, "resistivity_times_mean_free_path_along_worst_axis_1e-16_ohm_m2": 23.0, "spin_polarisation_of_current_percent": -8}, "ground_state": {"method": "r²SCAN", "program": "dft", "energy_above_hull_meV_per_atom": 38, "magnetic_order": "ferrimagnetic", "kind_of_order_is_decided_in_this_method": false}, "notes_on_the_results": {"notes": ["The plasma frequency is 2.50 eV in the ab plane and 2.38 along c, with a root mean square of 2.46.", "The resistivity times λ is 19.3 × 10⁻¹⁶ Ω m² in the ab plane and 23.0 along c, with a harmonic mean of 20.4.", "The mean plasma frequency is 1.67 eV for the majority spin and 1.81 eV for the minority spin, which add in squares. In these sums the two spins have 0.27 and 0.40 states per eV and atom, with root-mean-square velocities of 2.46 and 2.17 × 10⁵ m/s. With one relaxation time, the current's spin polarisation is 8%, in favour of the minority spin.", "The remaining notes are on the crystal's structure and ground state.", "The magnetic order is undecided, since the lowest states are too close to rank with confidence.", "Against the structure on which the magnetic orders were first compared, the lowest one's relaxation strains the crystal by up to 1.3% and shifts atoms by up to 0.05 Å."]}, "run_times": {"this_property": ["r²SCAN single point with band energies, 13 runs (8 atoms, 1,944 k-points, spin-polarised): from 32 s (bands at 168 k-points) to 56 s (bands at 660 k-points) on 16 vCPUs, summing to 8.9 min.", "BoltzTraP2, band interpolation and Boltzmann transport, 5 runs (8 atoms): from 5 s (15 bands, 75 irreducible k-points) to 63 s (16 bands, 2,640 irreducible k-points) on 4 vCPUs (AMD EPYC), summing to 95 s.", "Together these used 2.5 vCPU-hours."]}}